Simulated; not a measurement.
{"formula": "La4PtCu3", "space_group": "Pmm2", "property": "relaxed structure and formation energy", "method": {"name": "r²SCAN", "program": "dft", "known_error": "On alloys and other crystals with few anions or none in our tests, it missed measured formation enthalpies by 0.05 eV per atom and volumes by 1.5% on average. Its competing phases and elements may have used any of our builds. Put on one zero, their energies agreed within 0.13 meV per atom in nine of ten, but about one magnetic run in fifty ended in another state."}, "notes": ["A learned potential took the relaxation's first steps, and DFT finished it. No distortion of lower symmetry was looked for, except any that an order of spins or orbitals brings, so the crystal may be unstable against one.", "The values with spin–orbit coupling rest on a further run, with no atom moved and the spins started along c. All the others leave it out.", "The hull is built from a list of measured and predicted phases of these elements, in the same method. Most of those were relaxed by a learned potential and then loosely by DFT, which in a few left the potential's cell as it was.", "In our tests the cohesive energies of 22 transition metals missed by 0.4 eV per atom on average, and a compound carries its elements' errors in proportion.", "The states at the Fermi level are averaged over about 0.1 eV.", "A label such as La1 counts that element's sites, in the structure's order.", "The formation energy is relative to double hcp La, fcc Pt and fcc Cu.", "Our list of phases has no other structure of this formula, so none was compared."], "caution": "Some of these results are doubtful; see the notes after them.", "structure": {"cell": {"a": 4.012, "b": 4.599, "c": 10.94}, "sites": [["La", "1a", 0, 0, 0], ["La", "1b", 0, 0.5, 0.2771], ["La", "1c", 0.5, 0, 0.5048], ["La", "1d", 0.5, 0.5, 0.7761], ["Pt", "1a", 0, 0, 0.7177], ["Cu", "1b", 0, 0.5, 0.5682], ["Cu", "1c", 0.5, 0, 0.2015], ["Cu", "1d", 0.5, 0.5, 0.0732]], "relaxed_in": "r²SCAN", "before_relaxation": {"source": "a calculated one from the Alexandria database", "space_group": "Pmm2", "cell": {"a": 4.022, "b": 4.567, "c": 11.067}, "sites": [["La", "1a", 0, 0, 0], ["La", "1b", 0, 0.5, 0.2786], ["La", "1c", 0.5, 0, 0.5052], ["La", "1d", 0.5, 0.5, 0.7764], ["Pt", "1a", 0, 0, 0.7191], ["Cu", "1b", 0, 0.5, 0.566], ["Cu", "1c", 0.5, 0, 0.2047], ["Cu", "1d", 0.5, 0.5, 0.0728]]}}, "values": {"formation_energy_eV_per_atom": -0.433, "energy_above_hull_meV_per_atom": 30, "cohesive_energy_eV_per_atom": 4.57, "band_gap_eV": 0.0, "states_at_fermi_level_per_eV_per_atom": 0.85, "unenhanced_sommerfeld_coefficient_mJ_per_K2_per_mol_of_atoms": 2.0, "density_g_per_cm3": 7.74, "volume_Å3_per_atom": 25.23, "magnetic_order": "ferromagnetic", "kind_of_order_is_decided_in_this_method": false, "net_moment_μB_per_formula_unit": 0.27, "formation_energy_with_spin_orbit_eV_per_atom": -0.428, "band_gap_with_spin_orbit_eV": 0.0, "states_at_fermi_level_with_spin_orbit_per_eV_per_atom": 0.84, "dimensions_of_bonding": 3, "is_polar": true, "nearest_neighbours_Å": {"Cu–Cu": 2.69, "Pt–Cu": 2.82, "La–Cu": 2.98, "La–Pt": 3.07}, "neighbours": {"La1": "6 Cu (2 at 2.98 and 4 at 3.15 Å), 1 Pt at 3.09 Å and 8 La (2 at 3.80, 4 at 3.91 and 2 at 4.01 Å)", "La2": "7 Cu (2 at 3.00, 4 at 3.16 and 1 at 3.18 Å) and 8 La (2 at 3.80, 4 at 3.94 and 2 at 4.01 Å)", "La3": "2 Pt at 3.07 Å, 5 Cu (4 at 3.13 and 1 at 3.32 Å) and 8 La (2 at 3.75, 4 at 3.94 and 2 at 4.01 Å)", "La4": "3 Cu (2 at 3.03 and 1 at 3.25 Å), 4 Pt at 3.12 Å and 8 La (2 at 3.75, 4 at 3.91 and 2 at 4.01 Å)", "Pt": "2 Cu at 2.82 Å and 7 La (2 at 3.07, 1 at 3.09 and 4 at 3.12 Å)", "Cu1": "2 Pt at 2.82 Å and 7 La (2 at 3.03, 4 at 3.13 and 1 at 3.18 Å)", "Cu2 and Cu3": "2 Cu at 2.69 Å (117° apart) and 7 La at 2.98 to 3.32 Å"}, "lowest_mixture_of_other_formulas": [{"formula": "LaCu2", "space_group": "P6/mmm", "share_of_atoms": 0.5, "formation_energy_eV_per_atom": -0.195, "structure_is_from": "the Materials Project"}, {"formula": "La7Pt3", "space_group": "P6_3mc", "share_of_atoms": 0.417, "formation_energy_eV_per_atom": -0.844, "structure_is_from": "the Materials Project"}, {"formula": "LaCu", "space_group": "Pnma", "share_of_atoms": 0.083, "formation_energy_eV_per_atom": -0.162, "structure_is_from": "the Materials Project"}], "energy_above_that_mixture_meV_per_atom": 30}, "notes_on_the_results": {"notes": ["The relaxed crystal is itself among the listed phases, one from Alexandria.", "The magnetic order is undecided, since a rougher run with opposed spins, which are slight within the atomic spheres, ended near or below parallel spins and wasn't followed up. DFT often gives a metal weak moments that the real one lacks, so this one's may not be real."]}, "run_times": {"relaxation_and_ground_state": ["The learned potential PET-MAD, first guess at the structure, which DFT may not use (8 atoms): 11 s on 4 vCPUs (AMD EPYC).", "r²SCAN single point, 7 runs (8 atoms): from 16 s (180 k-points, light settings) to 73 s (180 k-points, spin-polarised, light settings) on 4 vCPUs (AMD EPYC), summing to 6.1 min.", "r²SCAN single point, 5 runs (spin-polarised): from 29 s (16 atoms, 90 k-points, light settings) to 1.8 min (16 atoms, 96 k-points, light settings) on 16 vCPUs (AMD EPYC), summing to 5.5 min.", "r²SCAN relaxation (8 atoms, 196 k-points, spin-polarised, 6 steps): 41 s on 16 vCPUs (AMD EPYC).", "r²SCAN single point with band energies (8 atoms, 432 k-points, bands at 225 k-points, spin-polarised): 61 s on 16 vCPUs (AMD EPYC).", "r²SCAN single point with density of states (8 atoms, 147 k-points, 1,176-point k-mesh for the density of states, spin-polarised): 38 s on 16 vCPUs (AMD EPYC).", "r²SCAN+SOC single point with density of states (8 atoms, 147 k-points, 1,176-point k-mesh for the density of states): 1.8 min on 16 vCPUs (AMD EPYC).", "Together these used 3.0 vCPU-hours."]}}